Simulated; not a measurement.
{"formula": "Ba2Sr3Si7", "space_group": "P-62m", "property": "electric field gradients and quadrupole couplings", "method": {"name": "r²SCAN", "program": "dft", "known_error": "In our tests on 74 crystals, 83 quadrupole couplings of various elements lay typically 10% from the measured ones, and within 25% four times in five, though small ones can be far off."}, "notes": ["The gradients are for atoms at rest. Vzz is the tensor's principal value of largest size. A coupling is the size of eQVzz/h, for the isotope's tabulated quadrupole moment Q (Stone, IAEA, INDC(NDS)-0833, 2021). A site's number counts its element's sites in the structure's order."], "caution": "Some of these results are doubtful; see the notes after them.", "values": {"sites": {"Ba": {"Vzz_1e21_V_per_m2": -4.67, "asymmetry": 0.0, "Vzz_axis": "along c", "isotope": "137Ba", "quadrupole_coupling_size_MHz": 26.7, "highest_NQR_line_MHz": 13.3}, "Sr": {"Vzz_1e21_V_per_m2": 1.04, "asymmetry": 0.83, "isotope": "87Sr", "quadrupole_coupling_size_MHz": 7.7, "highest_NQR_line_MHz": 1.21}, "Si1": {"Vzz_1e21_V_per_m2": -6.09, "asymmetry": 0.0}, "Si2": {"Vzz_1e21_V_per_m2": -3.77, "asymmetry": 0.19}, "Si3": {"Vzz_1e21_V_per_m2": 3.62, "asymmetry": 0.92}}}, "structure": {"cell": {"a": 9.428, "c": 4.145}, "sites": [["Ba", "2c", "1/3", "2/3", 0], ["Sr", "3g", 0.259, 0, 0.5], ["Si", "1a", 0, 0, 0], ["Si", "3f", 0.7422, 0, 0], ["Si", "3g", 0.6012, 0, 0.5]], "relaxed_in": "r²SCAN", "starting_structure": "a calculated one from the Open Quantum Materials Database"}, "ground_state": {"method": "r²SCAN", "program": "dft", "energy_above_hull_meV_per_atom": 4, "magnetic_order": "none"}, "notes_on_the_results": {"notes": ["At Sr, Si1, Si2 and Si3, a coarser mesh of k-points may change the gradient by up to a quarter, or by 0.04 × 10²¹ V/m² where it is small.", "Where the asymmetry is near 1, Vzz's sign and axis say little."]}, "run_times": {"this_property": ["r²SCAN single point with electric field gradients (12 atoms, 735 k-points): 11 s on 16 vCPUs (AMD EPYC).", "r²SCAN single point with electric field gradients (12 atoms, 324 k-points): 31 s on 4 vCPUs (Intel Xeon).", "Together these used 5.0 vCPU-minutes."]}}